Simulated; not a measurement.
{"formula": "CdSn5Br12", "space_group": "C2/m", "property": "Bader charges", "method": {"name": "r²SCAN+rVV10, with Bader's analysis of the density", "program": "our DFT code", "known_error": "In our tests on over 100 crystals, our DFT code's and VASP's mean charges of an element differed by 0.01 e in the median, and by about 0.3 e at most, in perchlorates, where our DFT code's match a calculation with all the electrons."}, "notes": ["A Bader charge is not an oxidation state: in a salt it's usually smaller, and in an alloy it also counts how the atoms share the space.", "Our own script averages the atoms' charges, and gives any maximum of the density on a bond between two like atoms of a non-metal or metalloid to those atoms.", "The values leave out spin–orbit coupling.", "The remaining notes are on the crystal's structure and ground state.", "The gap of a halide in r²SCAN+rVV10 is typically 25 to 35% too narrow, by our tests."], "structure": {"cell": {"a": 7.374, "b": 12.772, "c": 12.827, "beta": 101.04}, "sites": [["Cd", "2a", 0, 0, 0], ["Sn", "2d", 0, 0.5, 0.5], ["Sn", "4g", 0, 0.3333, 0], ["Sn", "4h", 0, 0.1673, 0.5], ["Br", "4i", 0.121, 0, 0.3672], ["Br", "4i", 0.2699, 0, 0.8737], ["Br", "8j", 0.1983, 0.1562, 0.1265], ["Br", "8j", 0.1221, 0.3341, 0.364]], "relaxed_in": "r²SCAN+rVV10", "starting_structure": "a calculated one from the Alexandria database"}, "values": {"mean_charges_e": {"Cd": 1.09, "Sn": 1.18, "Br": -0.58}, "mean_basin_volumes_Å3": {"Cd": 17.2, "Sn": 23.6, "Br": 37.8}}, "ground_state": {"method": "r²SCAN+rVV10", "program": "our DFT code", "energy_above_hull_meV_per_atom": 48, "magnetic_order": "none"}, "run_times": {"this_property": ["Our DFT code, r²SCAN+rVV10 single point with Bader charges (18 atoms, 63 k-points): 16 s on 16 vCPUs (Intel Xeon)."]}}